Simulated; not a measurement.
{"formula": "GeIrSe", "space_group": "P2_1", "property": "point defect", "of": {"defect": "F on Se's site", "site": ["Se", "2a", 0.3368, 0.2591, 0.9382]}, "method": {"name": "r²SCAN supercell at one k-point, searched from several starting structures in PBEsol, corrected for its size, and set against HSE06's band edges", "program": "VASP 6.6.1, with our DFT code for the band edges and the permittivity, and pydefect 0.10.1 for the correction"}, "notes": ["Charges from +1 to −1 were calculated, in a supercell of 72 atoms whose images lie 11.5 Å apart. There, at one mean-value k-point, away from Γ, VASP relaxed twelve defect structures with PBEsol, and then, with r²SCAN, the best at each charge that the defect held. A relaxation stops, often at its first step in the second functional, once it is predicted to gain under 4 meV more in the first or 8 meV in the second, and that gain is counted. One that runs out of steps may have up to 50 meV left. The size correction (after Kumagai and Oba) uses a static permittivity of 24 to 25 by axis. Of two sites it is on the one that is lowest at a charge of +1, by 0.29 eV in PBEsol. Its other charges were started only there, and on another site its levels may differ.", "F₂ is taken as no richer than at 1000 K and 1 bar, and all else is at 0 K.", "The remaining notes are on the crystal's structure and ground state.", "With spin–orbit coupling a gap in r²SCAN is usually too narrow, so it needn't be nearer the real one than the gap without."], "caution": "Some of these results are doubtful; see the notes after them.", "structure": {"cell": {"a": 6.167, "b": 6.13, "c": 6.267, "beta": 113.92}, "sites": [["Ge", "2a", 0.1481, 0, 0.1285], ["Ge", "2a", 0.345, 0.494, 0.4279], ["Ir", "2a", 0.2708, 0.139, 0.5432], ["Ir", "2a", 0.2771, 0.64, 0.0442], ["Se", "2a", 0.1539, 0.7529, 0.6243], ["Se", "2a", 0.3368, 0.2591, 0.9382]], "relaxed_in": "r²SCAN", "starting_structure": "a calculated one from the Alexandria database"}, "values": {"host_band_gap_eV": 1.35, "stable_charges": [1, 0, -1], "transition_levels": [{"charges": "+1/0", "above_valence_band_eV": 0.55, "below_conduction_band_eV": 0.8}, {"charges": "0/-1", "above_valence_band_eV": 0.66, "below_conduction_band_eV": 0.69}], "formation_energy_with_fermi_level_at_valence_band_top_eV": {"+1": 1.07, "0": 1.62, "-1": 2.28}, "formation_energy_with_fermi_level_in_mid_gap_eV": 1.6, "growth_for_these_energies": {"favours_the_defect": "most", "chemical_potentials_from_elements_at_0_K_eV": {"F": -3.03, "Se": -0.72}, "in_equilibrium_with": ["elemental Ir", "solid Ge₃Ir₂Se₃ from the Materials Project", "solid Ge₃F₈ from the Materials Project", "solid IrGe from the Materials Project"]}, "unpaired_electrons": {"+1": 0, "0": 1, "-1": 0}, "capture_of_a_carrier": {"charge_before": 0, "captures": "electron", "zero_phonon_line_eV": 0.7, "relaxation_energy_eV": 0.31, "mean_phonon_energy_meV": 20, "huang_rhys_factor": 15.4, "classical_barrier_to_nonradiative_capture_eV": 0.12, "emission_peak_if_radiative_eV": 0.38, "emission_width_at_300_K_eV": 0.31}}, "ground_state": {"method": "r²SCAN", "program": "our DFT code", "energy_above_hull_meV_per_atom": 43, "magnetic_order": "none"}, "notes_on_the_results": {"notes": ["Aligned by the mean electrostatic potential, HSE06's valence-band top lies 0.24 eV below r²SCAN's, and its conduction-band bottom 0.16 eV above r²SCAN's, whose gap is 0.96 eV with the supercell's settings. These values leave out spin–orbit coupling, which narrows the ground state's gap by 0.14 eV. Unless it is said below, a deep level stays put while those edges move, so its depth changes by that edge's shift.", "At a charge of +1, it has 3 Ir at 2.37 to 2.60 Å and 1 Ge at 2.55 Å, where Se had 3 Ir at 2.45 to 2.49 Å and 1 Ge at 2.53 Å. At a charge of 0, with one unpaired electron and 64% of the atoms' spin on two Ir, it has 1 Ge at 2.03 Å and 1 Ir at 2.59 Å, where Se had 3 Ir at 2.45 to 2.49 Å and 1 Ge at 2.53 Å (of which 2 Ir are now 2.71 to 2.84 Å away), and lies 0.4 Å off the site. At a charge of −1, it has 1 Ge at 1.95 Å and 1 Ir at 2.66 Å, where Se had 3 Ir at 2.45 to 2.49 Å and 1 Ge at 2.53 Å (of which 2 Ir are now 2.90 to 2.95 Å away), and lies 0.5 Å off the site.", "These energies put the crystal 2 meV per atom above its competing phases of other formulas, which is within the functional's error, so it is taken as level with them, which narrows the chemical potentials' range or fixes them.", "At a charge of 0 the defect can capture an electron from the conduction-band bottom, which frees 0.70 eV. The atoms then move, by 3.3 amu^½ Å in mass-weighted distance, and give 0.31 eV to phonons, so the emission peaks at 0.38 eV. By the forces that set off that motion, the phonons' mean energy is 20 meV, and so the Huang–Rhys factor is 15. That makes the band 0.19 eV wide at half its height in the cold, and 0.31 eV at 300 K. The two states' parabolas cross 0.12 eV up, which is the classical barrier to capture without light. Any error in HSE06's gap passes into these energies. Stiff modes rule the phonons' mean energy, so the Huang–Rhys factor is a lower bound. In our tests in GaN, this method's emission peaks were 0.15 to 0.9 eV too low.", "The charge 0 is stable by only 0.05 eV, which is within this method's error, so it may not be stable at all. Only the nearest neighbours are listed, so longer bonds may be left out.", "The remaining notes are on the crystal's structure and ground state.", "The crystal lies 43 meV per atom above another structure of this formula, one built by analogy with a form of IrGeAs, in space group P2_1/c.", "At its size, the gap in r²SCAN is typically 20 to 40% too narrow, by our tests, and can be under half the real one."], "on_the_method": {"known_error": "Twenty donors' levels were 0.15 eV from measured ones on average, but the seven deeper than 0.1 eV were 0.4 off and the worst 1.4; formation energies were 0.5 eV off for Schottky and Frenkel pairs, nearly all in halides, and a like calculation of neutral oxygen vacancies was 0.8 eV off."}}, "run_times": {"this_property": ["Our DFT code, r²SCAN single point (12 atoms, 48 k-points): 11 s on 4 vCPUs (AMD EPYC).", "Our DFT code, HSE06 single point with band energies (12 atoms, 72 k-points, bands at 7 k-points): 3.8 min on 16 vCPUs (AMD EPYC).", "Our DFT code, r²SCAN single point with band energies (12 atoms, 96 k-points, bands at 4 k-points): 20 s on 4 vCPUs (AMD EPYC).", "Our DFT code, r²SCAN DFPT Γ-point phonons, permittivity and Born charges with their ground state (12 atoms, 5×5×5 k-mesh, further k-points of its own for the field's response): 2.1 min on 16 vCPUs (AMD EPYC).", "pydefect, finite-size charge corrections, 13 runs: 1 to 4 s each on 4 vCPUs, summing to 38 s.", "Its runs, timed or not, include those on the perfect crystal, and any on an element, but not those behind its hull of competing phases."]}}